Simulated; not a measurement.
{"material": "amorphous Si₇₁Y₂₀La₉ oxynitride with 32% N", "nominal_atomic_percent": {"La": 3.46, "N": 19.69, "O": 41.84, "Si": 27.32, "Y": 7.69}, "how_its_cells_were_made": "The learned potential PET-MAD-S 1.6 cooled 6 melts of about 99 atoms (starting temperature 4000 to 4500 K) at 87 to 98 K/ps, with its pressure corrected to DFT's, to 45% of their starting temperature, and then to 300 K in a few ps. VASP, in r²SCAN+rVV10 without spin, then relaxed each glass's atoms and volume at 0 K. Springs kept the hot anions from pairing. So fast a quench leaves more disorder than a real glass has, and the composition may really crystallise or unmix.", "cell": "Number 1 of 6. One cell's values scatter about the glass's.", "atoms_in_the_cell": {"La": 4, "N": 20, "O": 42, "Si": 27, "Y": 8}, "structure": {"method": "A learned potential's quench, last relaxed in r²SCAN+rVV10 by our DFT code.", "cubic_cell_side_angstrom": 11.056, "positions_angstrom": {"La": [[10.3, 0.64, 8.8], [4.33, 5.04, 10.61], [4.21, 6.79, 3.77], [9.8, 5.47, 7.43]], "N": [[10.73, 6.04, 3.8], [8.18, 2.84, 4.32], [9.15, 7.9, 5.27], [3.64, 8.57, 5.33], [5.6, 0.49, 0.94], [4.09, 1.56, 9.81], [10.89, 9.38, 9.69], [8.35, 6.83, 2.7], [5.38, 2.01, 3.23], [0.81, 8.35, 5.12], [5.92, 7.3, 9.86], [5.92, 4.16, 5.37], [6.23, 1.71, 7.9], [6.74, 4.45, 2.68], [0.95, 4.11, 7.56], [6.01, 3.08, 10.47], [0.4, 3.11, 4.92], [8.34, 3.57, 6.95], [10.45, 9.74, 7.03], [8.6, 7.85, 11.0]], "O": [[3.37, 7.08, 9.3], [8.98, 10.65, 0.01], [7.33, 5.66, 0.45], [4.87, 10.11, 9.55], [3.77, 8.74, 1.63], [10.58, 6.26, 1.14], [3.28, 0.25, 7.72], [2.09, 4.5, 10.0], [6.19, 10.04, 5.77], [9.72, 10.36, 4.49], [4.08, 4.09, 3.43], [7.38, 10.85, 2.84], [0.59, 10.91, 0.88], [2.35, 2.07, 3.15], [3.92, 2.79, 1.1], [2.77, 2.39, 6.17], [2.8, 6.31, 0.87], [1.91, 7.45, 2.94], [10.03, 8.79, 2.08], [8.61, 2.23, 9.2], [2.28, 5.94, 4.98], [8.54, 0.86, 7.03], [4.85, 6.23, 7.34], [0.13, 7.18, 8.29], [8.14, 5.68, 9.19], [0.64, 2.19, 9.63], [2.31, 10.43, 10.01], [2.11, 10.75, 5.49], [5.75, 7.01, 1.95], [7.79, 2.09, 1.74], [8.17, 9.46, 8.91], [6.04, 7.72, 4.9], [8.41, 5.42, 5.13], [10.6, 4.64, 9.71], [10.7, 1.64, 3.0], [4.44, 3.83, 8.43], [0.76, 1.38, 6.92], [9.34, 4.17, 1.99], [5.25, 8.63, 7.56], [1.88, 8.97, 7.53], [1.43, 8.38, 0.41], [0.83, 4.02, 2.32]], "Si": [[7.63, 3.99, 5.49], [6.99, 6.0, 2.03], [4.8, 7.32, 8.52], [9.15, 6.58, 4.26], [0.86, 3.71, 9.25], [9.13, 9.31, 10.19], [2.17, 9.12, 5.89], [7.83, 2.19, 7.73], [1.15, 2.99, 6.37], [5.19, 8.72, 5.9], [3.6, 0.04, 9.31], [9.42, 7.48, 1.45], [0.3, 8.79, 8.04], [2.32, 0.84, 6.58], [2.51, 7.77, 1.46], [1.04, 9.88, 10.85], [8.11, 3.36, 2.75], [6.5, 1.03, 2.25], [10.33, 9.12, 5.48], [7.47, 6.75, 10.2], [0.83, 2.7, 3.35], [3.8, 2.6, 2.7], [5.26, 2.54, 8.96], [1.13, 6.88, 4.3], [4.99, 1.87, 0.16], [10.69, 5.11, 2.34], [5.67, 3.64, 3.81]], "Y": [[5.46, 9.21, 0.4], [9.77, 1.48, 5.19], [3.94, 4.56, 6.52], [7.6, 9.21, 4.27], [1.24, 6.47, 10.1], [9.83, 10.94, 2.01], [6.59, 10.5, 7.9], [8.36, 3.81, 10.57]]}}, "density": {"method": "The volume that VASP's r²SCAN+rVV10 gave after the learned potential's quench.", "known_error": "It was 4% from the measured density (root mean square) in 45 oxide glasses and dense films.", "g_per_cm3": 3.66}, "thermal_conductivity": {"method": "Calculated by the harmonic theory of Allen and Feldman, in r²SCAN+rVV10 without spin, by our plane-wave PAW DFT code. That relaxed the cell's atoms again at its volume, to 0.003 eV/Å, and found its force constants by perturbation theory, at 500 eV and Γ. They were interpolated to 4×4×4 wavevectors, with the long-ranged forces of the Born charges. A mode's diffusivity sums its couplings to the others by the heat flux, and we gave that sum's delta function a Gaussian's standard deviation of 1.4 meV, which is four spacings of the lower half of the modes. The modes have Bose–Einstein statistics, and the structure is frozen at every temperature. Anharmonicity, the long free paths of sound waves, any electrons' heat and a film's interfaces are left out.", "known_error": "It usually reads low, and it failed its check on films. For about 55 bulk oxide glasses at room temperature, it gave a median 0.8 of the measured value, and 0.65 to 1.1 for eight in ten. About a quarter of those were measured as diffusivities, which we multiplied by our own heat capacities. For 19 oxide and nitride films the median was 0.8 too, but that range was 0.5 to 1.6, and it predicted the changes between one laboratory's films no better than assuming none. In–Zn and In–Ga–Zn oxides read 0.45 to 0.75, and no oxide of Hf or Zr could be checked. Other temperatures are nearly unchecked, and the cold values can be much lower still, as Si₃N₄'s was at 100 K.", "at_300_k_w_per_m_k": 0.728, "along_x_y_and_z_at_300_k_w_per_m_k": [0.736, 0.684, 0.765], "by_temperature_w_per_m_k": {"100 K": 0.366, "150 K": 0.502, "200 K": 0.6, "250 K": 0.673, "300 K": 0.728, "400 K": 0.805, "500 K": 0.853, "600 K": 0.884}}, "dielectric_response": {"method": "Perturbation theory in r²SCAN+rVV10 by our DFT code, on a shifted 2×2×2 mesh, with the ions' part from the harmonic modes at Γ. One soft mode can dominate that part in a cell.", "known_error": "These weren't themselves checked against measurements. In 356 oxide cells both constants were a median 2% above those of a method in VASP, whose static constant erred by about 25% against measured oxides. That one was 1.6 to 1.8 times too high for five of nine films with much La or Zr, and only 0.4 to 0.6 of the four highest measured constants, those of Nb₂O₅, SrTa₂O₆, LaLuO₃ and a bismuth borate.", "electronic_dielectric_constant": 3.33, "static_dielectric_constant": 17.5, "mean_born_charges_e": {"La": 3.97, "N": -2.31, "O": -2.02, "Si": 3.15, "Y": 3.73}}, "run_times": ["r²SCAN+rVV10 relaxation, perturbation theory with a field and Allen–Feldman sums in our DFT code (101 atoms): 458 s on 16 vCPUs (AMD EPYC)."]}